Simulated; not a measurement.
{"material": "3 layers of WSe₂, stacked as AbA BaB AbA", "series": ["3 layers of WSe₂: the stacking changes"], "method": "Plane-wave PAW DFT in VASP, with static nuclei and a dipole correction, for a free-standing stack. It's relaxed in r²SCAN+rVV10 at 380 eV and 12×12 k-points, and again in each of rev-vdW-DF2, optB86b-vdW and LDA, on that method's own lattice. The lattice is the lone layer's. HSE06-D3(BJ) gives single points on the r²SCAN+rVV10 structures, at 350 eV and 9×9 k-points. Levels are generalised Kohn–Sham ones, on the mesh and the lines of symmetry, or for HSE06 on its mesh and at the main method's edges and valleys. Spin–orbit coupling is left out unless it's named, and starts with spin were tried in r²SCAN+rVV10. Each layer's type of structure is assumed, and it may never have been made in that form. The stacking is chosen, and keeps its threefold symmetry. It needn't be the lowest. The FFT grids are set by hand, so that compared runs share them, and VASP warns wherever one is under its accurate size.", "definitions": "A stacking's letters are its planes' sites from the bottom, with capitals for the anions and a space between layers. Two layers are parallel if the sites run the same way from the first plane of each to its second. The binding energy is against the layers alone on the same lattice, per area of one interface, and a spacing is between the facing planes of atoms. The potential's step is the electrostatic potential in the vacuum above less that below, and so is positive where the dipole points up. An electron's vacuum level is that much higher below than above. The polarisation is the dipole per area, which is ε₀ times the step. The moved electrons are those that cross the middle of a gap as the layers are put together.", "known_errors": ["Against measurements, r²SCAN+rVV10's mean absolute error, as a share of their mean, is 16% for the steps of BN's and four dichalcogenides' parallel stacks of 2 to 6 layers (chiefly Wang et al., arXiv:2108.07659, and Cao et al., arXiv:2407.20303; 14 values, mostly too low; 18% in changes between like cases, with 13 of 16 the right way; mark met); 0.3% for hexagonal layers' lattice constants, against their bulk crystals' (11 values, mostly too high; 2.2% in changes between like cases, with 53 of 53 the right way; mark met); 1.6% for the distances between layers' middles, against their bulk crystals' (13 values, mostly too high; 3.4% in changes between like cases, with 67 of 67 the right way; mark met). The marks are our own, and were set beforehand.", "r²SCAN+rVV10's steps are 10% off measured ones in bilayers and 20% in thicker stacks, for BN and dichalcogenides. It puts MoS₂'s above those of WS₂, MoSe₂ and WSe₂, where the one study of all four puts it lowest.", "The LDA has no long-range dispersion. Its binding energies in an early sample of bilayers differ from r²SCAN+rVV10's by 34% (144 cases, mostly below, and 50% at worst).", "Band edges and gaps weren't checked against measurements. These methods' gaps, HSE06's included, are usually under a free layer's quasiparticle gap."], "layers": [{"layer": "WSe₂", "structure": "trigonal prismatic (H)", "r²SCAN+rVV10": {"own_lattice_constant_A": 3.303, "strain_percent": 0.0, "size_of_its_own_step_V": 0.0}}], "each_layer_against_the_one_below": ["antiparallel", "antiparallel"], "lattice_constant_A": {"r²SCAN+rVV10": 3.303, "rev-vdW-DF2": 3.299, "optB86b-vdW": 3.297, "LDA": 3.252}, "binding_energy_meV_per_A2": {"r²SCAN+rVV10": 22.29, "LDA": 13.48}, "spacings_from_the_bottom_A": {"r²SCAN+rVV10": [3.265, 3.265], "rev-vdW-DF2": [3.176, 3.176], "optB86b-vdW": [3.188, 3.188], "LDA": [3.069, 3.069]}, "potential's_step_mV": {"r²SCAN+rVV10": 0.0, "rev-vdW-DF2": 0.0, "optB86b-vdW": 0.0, "LDA": 0.0, "HSE06-D3(BJ)": 0.0}, "methods_agree_on_its_sign": "too small to tell", "polarisation_pC_per_m": {"r²SCAN+rVV10": 0.0, "rev-vdW-DF2": 0.0, "optB86b-vdW": 0.0, "LDA": 0.0, "HSE06-D3(BJ)": 0.0}, "rise_of_the_mean_potential_at_the_atoms_from_each_layer_to_the_next_mV": {"r²SCAN+rVV10": [7.0, -7.0], "rev-vdW-DF2": [9.7, -9.7], "rev-vdW-DF2 with spin–orbit coupling": [9.3, -9.3], "optB86b-vdW": [8.8, -8.8], "LDA": [13.2, -13.2], "HSE06": [7.4, -7.4]}, "electrons_moved_up_across_each_gap_1e12_per_cm2": {"r²SCAN+rVV10": [-0.09, 0.09]}, "gap_eV": {"r²SCAN+rVV10": 1.335, "rev-vdW-DF2": 1.14, "rev-vdW-DF2 with spin–orbit coupling": 1.046, "optB86b-vdW": 1.166, "LDA": 1.063, "HSE06": 1.732}, "valence_and_conduction_edges_against_the_vacuum_above_eV": {"r²SCAN+rVV10": [-5.126, -3.791], "rev-vdW-DF2": [-5.142, -4.001], "rev-vdW-DF2 with spin–orbit coupling": [-5.081, -4.034], "optB86b-vdW": [-5.105, -3.94], "LDA": [-5.121, -4.059], "HSE06": [-5.305, -3.572]}, "their_places": {"r²SCAN+rVV10": ["Γ, with 21%, 58% and 21% on the layers from the bottom", "0.53 of the way from Γ to K, with 25%, 49% and 25% on the layers from the bottom"], "rev-vdW-DF2 with spin–orbit coupling": ["K, with 48%, 4% and 48% on the layers from the bottom", "0.53 of the way from Γ to K, with 18%, 64% and 18% on the layers from the bottom"], "HSE06": ["Γ, with 21%, 58% and 21% on the layers from the bottom", "0.53 of the way from Γ to K, with 25%, 49% and 25% on the layers from the bottom"]}, "r²SCAN+rVV10_structure": {"cell_A": [[2.8606, -1.6516, 0.0], [2.8606, 1.6516, 0.0], [0.0, 0.0, 31.0]], "fractional_positions": {"Se": "0.0000 0.0000 0.2333; 0.0000 0.0000 0.3409; 0.3333 0.3333 0.4462; 0.3333 0.3333 0.5538; 0.0000 0.0000 0.6591; 0.0000 0.0000 0.7667", "W": "0.3333 0.3333 0.2870; 0.0000 0.0000 0.5000; 0.3333 0.3333 0.7130"}}, "run_times": ["r²SCAN+rVV10 relaxation in VASP, 3 runs (3 atoms): 64 to 112 s each on 8 vCPUs (AMD EPYC).", "r²SCAN+rVV10 relaxation in VASP (9 atoms): 312 s on 16 vCPUs (AMD EPYC).", "r²SCAN+rVV10 single point and bands in VASP (9 atoms): 183 s on 16 vCPUs (AMD EPYC).", "rev-vdW-DF2 relaxation in VASP, 3 runs (3 to 9 atoms): 59 to 272 s each on 8 vCPUs (AMD EPYC).", "rev-vdW-DF2 single point and bands in VASP (9 atoms): 95 s on 16 vCPUs (AMD EPYC).", "rev-vdW-DF2 single point and bands with spin–orbit coupling in VASP (9 atoms): 328 s on 32 vCPUs (AMD EPYC).", "optB86b-vdW relaxation in VASP, 3 runs (3 to 9 atoms): 62 to 295 s each on 8 vCPUs (AMD EPYC, Intel Xeon).", "optB86b-vdW single point and bands in VASP (9 atoms): 100 s on 16 vCPUs (AMD EPYC).", "LDA relaxation in VASP, 3 runs (3 to 9 atoms): 25 to 165 s each on 8 vCPUs (AMD EPYC).", "LDA single point and bands in VASP (9 atoms): 117 s on 16 vCPUs (AMD EPYC).", "r²SCAN+rVV10 single points with spin in VASP (9 atoms): 919 s on 16 vCPUs (AMD EPYC).", "r²SCAN+rVV10 single points of the layers, together and alone, in VASP (9 atoms): 197 s on 16 vCPUs (AMD EPYC).", "HSE06-D3(BJ) single point in VASP (9 atoms): 2,159 s on 32 vCPUs (AMD EPYC)."]}